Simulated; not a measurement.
{"formula": "BaSn(OH)6", "space_group": "P2_1/c", "property": "effective masses", "method": {"name": "r²SCAN without spin–orbit coupling or phonons, as the bare bands' conductivity masses, averaged over each edge's carriers at 300 K", "program": "The DFT code and BoltzTraP2 26.3.1"}, "notes": ["A carrier's mass is the harmonic mean over directions.", "The distance to the next band is the least at one k-point, among the states within 0.1 eV of the edge.", "Values are capped at 50 mₑ. A heavier mass is only rough, and the interpolation's noise can make it far too light.", "Coordinates of k are in the reciprocal axes of the conventional cell.", "The remaining notes are on the crystal's structure and ground state.", "The gap in r²SCAN is typically 20 to 30% too narrow, by our tests."], "caution": "Some of these results are doubtful; see the notes after them.", "values": {"electron_mass_mₑ": 0.48, "electron_masses_by_direction_mₑ": {"at 2° from c": 0.46, "at 2° from the normal to the bc plane": 0.48, "along b": 0.48}, "electron_density_of_states_mass_mₑ": 0.47, "effective_density_of_conduction_states_at_300_K_per_cm3": 8e+18, "conduction_bottom_at": "Γ", "distance_to_the_next_conduction_band_eV": 1.48, "hole_mass_mₑ": 10, "hole_masses_by_direction_mₑ": {"along c": 4.9, "along b": 13, "normal to the bc plane": "over 50"}, "hole_density_of_states_mass_mₑ": 18, "effective_density_of_valence_states_at_300_K_per_cm3": 1.8e+21, "valence_top_at": "zone-boundary point k = (0.5, 0.5, −0.5)", "distance_to_the_next_valence_band_eV": 0.0}, "structure": {"cell": {"a": 9.355, "b": 6.379, "c": 11.018, "beta": 118.21}, "sites": [["Ba", "4e", 0.1793, 0.0036, 0.7173], ["Sn", "2a", 0, 0, 0], ["Sn", "2d", 0.5, 0, 0.5], ["O", "4e", 0.0432, 0.5966, 0.693], ["O", "4e", 0.0902, 0.7124, 0.9807], ["O", "4e", 0.2213, 0.1486, 0.0817], ["O", "4e", 0.2872, 0.1583, 0.3944], ["O", "4e", 0.3729, 0.7167, 0.4549], ["O", "4e", 0.4941, 0.0213, 0.6885], ["H", "4e", 0.1308, 0.5121, 0.7635], ["H", "4e", 0.185, 0.729, 0.9662], ["H", "4e", 0.261, 0.2213, 0.4632], ["H", "4e", 0.3088, 0.0714, 0.1568], ["H", "4e", 0.4243, 0.6219, 0.5318], ["H", "4e", 0.4912, 0.1695, 0.7055]], "relaxed_in": "r²SCAN", "starting_structure": "a measured one from the Crystallography Open Database"}, "ground_state": {"method": "r²SCAN", "program": "dft", "energy_above_hull_meV_per_atom": 0, "magnetic_order": "none"}, "notes_on_the_results": {"notes": ["The valence band comes within 0.02 eV of its top at Γ too.", "Holes, whose edge lies at the zone-boundary point k = (0.5, 0.5, −0.5): 4.91 mₑ along c, 13.0 along b and 79 normal to the bc plane, with a harmonic mean of 10.2. Their band comes within 0.02 eV of that edge at Γ, where the gap counts as direct. Their density-of-states mass, with all bands and valleys, is 17.5 mₑ. Two bands meet at the edge.", "HSE06 puts a band edge in another valley, so the masses may differ from these."], "on_the_method": {"known_error": "We have no test on bands as narrow as its holes', whose masses depend strongly on the functional, and whose real carriers often hop as small polarons, while in our tests the electrons' masses of 12 semiconductors were 8% off HSE06's."}}, "run_times": {"this_property": ["r²SCAN single point with band energies, 6 runs (56 atoms, 18 k-points): from 8 s (bands at 1 k-point) to 1.7 min (bands at 269 k-points) on 16 vCPUs (AMD EPYC), summing to 5.9 min.", "BoltzTraP2, band interpolation and Boltzmann transport (56 atoms, 16 bands, 494 irreducible k-points): 8 s on 4 vCPUs (AMD EPYC).", "Together these used 94 vCPU-minutes."]}}